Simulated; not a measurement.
{"formula": "Mg3Ga2Cr12Se24", "space_group": "I-4m2", "property": "relaxed structure and formation energy", "method": {"name": "r²SCAN", "program": "dft", "known_error": "On compounds other than oxides and halides in our tests, it missed measured formation enthalpies by 0.06 eV per atom and volumes by 1.6% on average. Its competing phases and elements may have used any of our builds. Put on one zero, their energies agreed within 0.13 meV per atom in nine of ten, but about one magnetic run in fifty ended in another state."}, "notes": ["A learned potential took the relaxation's first steps, and DFT finished it. No distortion of lower symmetry was looked for, except any that an order of spins or orbitals brings, so the crystal may be unstable against one.", "The hull is built from a list of measured and predicted phases of these elements, in the same method. Most of those were relaxed by a learned potential and then loosely by DFT, which in a few left the potential's cell as it was.", "In our tests the cohesive energies of 22 transition metals missed by 0.4 eV per atom on average, and a compound carries its elements' errors in proportion.", "A label such as Mg1 counts that element's sites, in the structure's order.", "Our list of phases has no other structure of this formula, so none was compared.", "r²SCAN can choose the wrong magnetic order, or give one to a crystal that really has none."], "caution": "Some of these results are doubtful; see the notes after them.", "structure": {"cell": {"a": 7.51, "c": 31.829}, "sites": [["Mg", "2a", 0, 0, 0], ["Mg", "4f", 0, 0.5, 0.084], ["Ga", "4e", 0, 0, 0.3301], ["Cr", "8i", 0.2353, 0, 0.7919], ["Cr", "8i", 0.248, 0, 0.1287], ["Cr", "8i", 0.2483, 0, 0.4574], ["Se", "8i", 0.2239, 0, 0.8703], ["Se", "8i", 0.2278, 0, 0.5372], ["Se", "8i", 0.2325, 0, 0.2068], ["Se", "8i", 0.265, 0, 0.376], ["Se", "8i", 0.2704, 0, 0.7115], ["Se", "8i", 0.2747, 0, 0.0476]], "relaxed_in": "r²SCAN", "before_relaxation": {"source": "a guess, made by putting other elements into another crystal's structure, and relaxing or resizing it with learned potentials", "space_group": "I-4m2", "cell": {"a": 7.519, "c": 31.855}, "sites": [["Mg", "2a", 0, 0, 0], ["Mg", "4f", 0, 0.5, 0.0831], ["Ga", "4e", 0, 0, 0.3297], ["Cr", "8i", 0.2357, 0, 0.792], ["Cr", "8i", 0.2473, 0, 0.129], ["Cr", "8i", 0.2483, 0, 0.4571], ["Se", "8i", 0.2249, 0, 0.8705], ["Se", "8i", 0.2268, 0, 0.537], ["Se", "8i", 0.2329, 0, 0.207], ["Se", "8i", 0.2661, 0, 0.3756], ["Se", "8i", 0.2692, 0, 0.712], ["Se", "8i", 0.2754, 0, 0.0476]]}}, "values": {"formation_energy_eV_per_atom": -0.924, "energy_above_hull_meV_per_atom": 2, "cohesive_energy_eV_per_atom": 3.69, "band_gap_eV": 0.61, "density_g_per_cm3": 5.05, "volume_Å3_per_atom": 21.89, "magnetic_order": "ferromagnetic", "kind_of_order_is_decided_in_this_method": true, "net_moment_μB_per_formula_unit": 36.0, "dimensions_of_bonding": 3, "is_polar": false, "nearest_neighbours_Å": {"Ga–Se": 2.42, "Cr–Se": 2.48, "Mg–Se": 2.53}, "neighbours": {"Mg1": "4 Se at 2.56 Å [MgSe₄ tetrahedron]", "Mg2": "4 Se at 2.53 Å [MgSe₄ tetrahedron]", "Ga": "4 Se (2 at 2.42 and 2 at 2.47 Å) [GaSe₄ tetrahedron, angles 107 to 114°]", "Cr1, Cr2 and Cr3": "6 Se at 2.48 to 2.63 Å [CrSe₆ octahedron, angles 82 to 96°]", "Se1": "3 Cr (1 at 2.50 and 2 at 2.51 Å) and 1 Mg at 2.53 Å", "Se2 and Se6": "1 Mg at 2.53 to 2.56 Å and 3 Cr at 2.54 to 2.59 Å", "Se3": "3 Cr (2 at 2.48 and 1 at 2.49 Å)", "Se4 and Se5": "1 Ga at 2.42 to 2.47 Å and 3 Cr at 2.57 to 2.63 Å"}, "shortest_distances_of_other_pairs_Å": {"Cr–Cr": 3.53}, "lowest_mixture_of_other_formulas": [{"formula": "MgCr2Se4", "space_group": "Fd-3m", "share_of_atoms": 0.512, "formation_energy_eV_per_atom": -1.033, "structure_is_from": "the Materials Project"}, {"formula": "Cr2Se3", "space_group": "R-3", "share_of_atoms": 0.244, "formation_energy_eV_per_atom": -0.834, "structure_is_from": "the Materials Project"}, {"formula": "GaCrSe3", "space_group": "Pnma", "share_of_atoms": 0.244, "formation_energy_eV_per_atom": -0.795, "structure_is_from": "the Materials Project"}], "energy_above_that_mixture_meV_per_atom": 2}, "notes_on_the_results": {"notes": ["Through its 4 Se, each Mg shares corners with 12 Cr. Through its 4 Se, Ga shares corners with 12 Cr. Through its 6 Se, Cr1 shares edges with 6 Cr, and corners with 1 Mg and 3 Ga. Through its 6 Se, Cr2 shares edges with 6 Cr, and corners with 3 Mg and 2 Ga. Through its 6 Se, Cr3 shares edges with 6 Cr, and corners with 5 Mg and 1 Ga.", "The formation energy is relative to hcp Mg, α-Ga, antiferromagnetic bcc Cr and trigonal Se.", "The relaxed crystal is itself among the listed phases, one built by analogy with a form of Zn₃Ga₂Cr₁₂Se₂₄.", "The gap depends on the magnetic order: on the k-points of the final runs in r²SCAN, an order with opposed spins at +1.6 meV per Cr has a gap about 0.3 eV wider than the given order's.", "Whether the band gap is direct is left open, since the calculated cell is nearly 3 copies of a smaller one, whose bands it folds together.", "Without a U, the gap in r²SCAN of a compound with moments on an open d shell can be several times too narrow."]}, "run_times": {"relaxation_and_ground_state": ["The learned potential PET-OMat, first guess at the structure, which DFT may not use (41 atoms): 10 s on 4 vCPUs (AMD EPYC).", "r²SCAN single point, 2 runs (41 atoms): 77 s (25 k-points, light settings) and 86 s (9 k-points, spin-polarised) on 4 vCPUs (Intel Xeon).", "r²SCAN single point, 41 runs (spin-polarised): from 21 s (41 atoms, 25 k-points, light settings) to 3.0 min (82 atoms, 16 k-points, light settings) on 16 vCPUs, summing to 47 min.", "r²SCAN relaxation, 2 runs (spin-polarised): 83 s (41 atoms, 25 k-points, 6 steps) and 16 min (82 atoms, 36 k-points, 5 steps) on 16 vCPUs (Intel Xeon).", "r²SCAN single point with band energies, 2 runs (41 atoms, 72 k-points, spin-polarised): 99 s (bands at 13 k-points) and 4.8 min (bands at 39 k-points) on 16 vCPUs.", "Together these used 19 vCPU-hours."]}}